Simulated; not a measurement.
{"formula": "CaRuO3", "space_group": "P6_322", "property": "Mössbauer parameters", "of": {"nucleus": "99Ru"}, "method": {"name": "r²SCAN", "program": "dft", "known_error": "In our tests its isomer shifts missed 11 measured ones by 0.06 mm/s on average, of a range of 1.9."}, "notes": ["The parameters are for atoms at rest. Velocities are for the γ ray of 89.4 keV. The coupling is eQVzz, for the excited level's tabulated quadrupole moment Q of +231 mb (Stone, IAEA, INDC(NDS)-0833, 2021).", "The hyperfine field rests on the calculated magnetic order, leaves out its orbital and dipolar parts, which can be as large, and isn't given as a value. In our tests on two oxides, with parallel spins, it was 0.9 and 2.9 times the measured one.", "The isomer shift is against Ru metal, from the density at the nucleus by a straight line that is fitted to the measured shifts of 11 sites. Four of those are complex ions, which we calculated in salts of our own choice. We haven't compared this nucleus's calculated couplings with measured ones.", "The gradients are those of the magnetic state, whose order, uneven filling of the orbitals or slight distortion can give a site a gradient or an asymmetry that the structure's symmetry forbids.", "The gradient at Ru depends on how its open d shell is filled, which spin–orbit coupling, left out here, can change. In our tests on four salts of Fe with nearly degenerate d orbitals, the splittings were mostly 1.6 to 3 times too large.", "The remaining notes are on the crystal's structure and ground state.", "Without a U, r²SCAN can turn an insulating oxide or halide with moments into a metal.", "r²SCAN can give a metal moments that are too large, or that the real one lacks, and can choose the wrong order."], "caution": "Some of these results are doubtful; see the notes after them.", "structure": {"cell": {"a": 5.505, "c": 5.085}, "sites": [["Ca", "2c", "1/3", "2/3", 0.25], ["Ru", "2b", 0, 0, 0.25], ["O", "6g", 0.7191, 0, 0]], "relaxed_in": "r²SCAN", "starting_structure": "a calculated one from the Open Quantum Materials Database"}, "values": {"sites": {"Ru": {"isomer_shift_mm_per_s": -0.25, "quadrupole_coupling_mm_per_s": 0.23, "Vzz_1e21_V_per_m2": 2.92, "asymmetry": 0.08, "Vzz_axis": "along c", "contact_hyperfine_field_T": null}}}, "ground_state": {"method": "r²SCAN", "program": "dft", "energy_above_hull_meV_per_atom": 66, "magnetic_order": "antiferromagnetic", "kind_of_order_is_decided_in_this_method": false}, "notes_on_the_results": {"notes": ["At Ru, a coarser mesh of k-points changes the quadrupole coupling by 0.03 mm/s.", "At Ru the calculation gives a contact hyperfine field of size 21.1 T.", "By Löwdin's projections, Ru's d orbitals hold 6.33 electrons, and dxy + dx²−y² − (dxz + dyz)/2 − dz² is +0.18, with z along the axis of Vzz. These counts move charge from anions to cations, so they compare only between sites with like neighbours, and to about 0.03 electron. A positive imbalance makes Vzz more positive, but uneven p orbitals, which aren't counted, often outweigh it.", "The remaining notes are on the crystal's structure and ground state.", "The crystal lies 66 meV per atom above another structure of this formula, a measured one (COD 1533864) in space group Pnma.", "The magnetic order is undecided, since the lowest states are too close to rank with confidence.", "The ground state leaves out spin–orbit coupling, which is strong on Ru, and can change or remove the moments, and with them the order and any gap."]}, "run_times": {"this_property": ["r²SCAN single point with electric field gradients, 2 runs (20 atoms, spin-polarised): 60 s (336 k-points) and 1.7 min (720 k-points) on 16 vCPUs (AMD EPYC).", "r²SCAN single point (20 atoms, 500 k-points, spin-polarised): 1.8 min on 16 vCPUs (AMD EPYC).", "Together these used 73 vCPU-minutes."]}}